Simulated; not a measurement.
{"formula": "TiRuRhAl", "space_group": "F-43m", "property": "refractive index and optical absorption", "method": {"name": "r²SCAN by independent particles, moved to HSE06's gap, without excitons, local fields, phonons or spin–orbit coupling", "program": "dft"}, "notes": ["The remaining notes are on the crystal's structure and ground state.", "In an intermetallic compound, boride, carbide or silicide of a transition metal, the gap in r²SCAN can be too wide as well as too narrow."], "caution": "Some of these results are doubtful; see the notes after them.", "structure": {"cell": {"a": 6.048}, "sites": [["Ti", "4a", 0, 0, 0], ["Ru", "4c", 0.25, 0.25, 0.25], ["Rh", "4d", 0.75, 0.75, 0.75], ["Al", "4b", 0.5, 0.5, 0.5]], "relaxed_in": "r²SCAN", "starting_structure": "a calculated one from the Alexandria database"}, "values": {"refractive_index_at_589_nm": null, "onset_of_direct_absorption_at_1_per_μm_eV": null}, "ground_state": {"method": "r²SCAN", "program": "dft", "energy_above_hull_meV_per_atom": 0, "magnetic_order": "none"}, "notes_on_the_results": {"notes": ["The unshifted direct gap is under 0.15 eV. The dipoles grow as one over that gap, and a shift doesn't shrink them, so the absorption near the edge can be far too high. So none of the figures in these notes is given as a value.", "Optical spectrum by independent particles, in the DFT code with r²SCAN, without excitons, local fields, phonons or spin–orbit coupling. Every transition is moved up by 0.38 eV, which makes the least direct gap 0.48 eV, as in HSE06. That is also its band gap, to within 0.02 eV.", "The transition across r²SCAN's least direct gap, at Γ, is allowed: its Kane energy 2|p|²/m is 2.49 eV, as a mean over polarisations. Both ends of the gap are degenerate there, and the Kane energy is for one state at one end, summed over those at the other. If their numbers differ, that one state is at the end with fewer.", "Averaged over polarisations, absorption reaches 1 per μm (10⁴ cm⁻¹) at 0.48 eV, which is 0.01 eV above the band gap of 0.48 eV, and 10 per μm at 0.70 eV. At 589 nm (2.10 eV) it is 61 per μm.", "Up to 7 eV, the mean ε₂ has peaks of 33 at 1.4 eV and 31 at 3.8 eV.", "With the ions held, the mean permittivity is 39.02 in the static limit, for a long-wave index of 6.25. At 589 nm the refractive index is 4.70. That photon's energy lies above the direct gap, so the index there is the real part of a complex one, and can change fast with the wavelength. The index doesn't rise from 656 nm to 486, where it is 4.99 and 4.01, so it has no Abbe number.", "Sunlight (AM1.5G) offers 66.8 mA/cm² above the band gap of 0.48 eV, of which a film 500 nm thick on a mirror, with no reflection at its front, absorbs 66.8. With only the radiative loss of a perfect absorber with that gap, the film's efficiency would be 13.6%.", "The shift exceeds the gap that it corrects, so the strength of the absorption near the edge is uncertain."], "on_the_method": {"known_error": "Our tests don't cover a spectrum that fails its checks."}}, "run_times": {"this_property": ["HSE06 single point with band energies, 2 runs (4 atoms, 7×7×7 k-mesh): 13 s (bands at 3 k-points) and 16 s (bands at 2 k-points) on 16 vCPUs (AMD EPYC).", "r²SCAN single point with independent-particle optics, 2 runs (4 atoms, 10×10×10 k-mesh): 9 s (1 k-point for the optics, 21 empty bands) and 5.9 min (28 empty bands) on 4 vCPUs (AMD EPYC).", "Together these used 32 vCPU-minutes."]}}